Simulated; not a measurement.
{"formula": "Fr2CeAgCl6", "space_group": "Fm-3m", "property": "band gap", "method": {"name": "HSE06, without phonons or spin–orbit coupling", "program": "dft", "known_error": "We have no test on such magnets, and in our tests on 44 magnetic insulators of 3d metals HSE06 missed the measured gap by 0.7 eV on average."}, "notes": ["Spin–orbit coupling, which is left out, splits a partly filled f shell, and may change this gap markedly.", "The remaining notes are on the crystal's structure and ground state.", "Nearly all the compounds of Fr from which the hull is built are copies of like elements' compounds, so a missing competing phase is likelier than usual.", "r²SCAN+U can choose the wrong magnetic order, or give one to a crystal that really has none."], "caution": "The crystal's structure or ground state is in some doubt; see the notes after the results.", "values": {"band_gap_eV": 4.71, "gap_type": "direct", "valence_top_at": "Γ", "conduction_bottom_at": "Γ", "least_direct_gap_eV": 4.71, "band_gap_with_spin_orbit_eV": null, "sizes_of_the_largest_moments_within_atomic_spheres_μB": {"Ce": 0.98}}, "structure": {"cell": {"a": 10.973}, "sites": [["Fr", "8c", 0.25, 0.25, 0.25], ["Ag", "4a", 0, 0, 0], ["Ce", "4b", 0.5, 0.5, 0.5], ["Cl", "24e", 0.2495, 0, 0]], "relaxed_in": "r²SCAN+U (U = 1 eV on Ce)", "starting_structure": "a guess, made by putting other elements into another crystal's structure, with its cell estimated from like compounds, by learned potentials and a fit to DFT's volumes"}, "ground_state": {"method": "r²SCAN+U", "program": "dft", "energy_above_hull_meV_per_atom": 0, "band_gap_eV": 2.09, "band_gap_with_spin_orbit_eV": 2.05, "magnetic_order": "ferromagnetic", "kind_of_order_is_decided_in_this_method": false}, "notes_on_the_results": {"notes": ["Both edges belong to the majority spin.", "The valence bands are as high at W, to within 0.01 eV.", "HSE06 with spin–orbit coupling isn't set up here for magnets. The change that the coupling makes in r²SCAN+U would leave a gap of 4.67 eV, but what it does to this partly filled shell there needn't hold in HSE06.", "The remaining notes are on the crystal's structure and ground state.", "The magnetic order is undecided, since the lowest states are too close to rank with confidence. The spins lie 7.8 Å or more apart and hardly couple, so they would be paramagnetic at all but the lowest temperatures."]}, "run_times": {"this_property": ["HSE06 single point with band energies (10 atoms, 3×3×3 k-mesh, bands at 3 k-points, spin-polarised): 2.4 min on 32 vCPUs (Intel Xeon)."]}}